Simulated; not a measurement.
{"formula": "Y3Ru2Ge4", "space_group": "C2/m", "property": "relaxed structure and formation energy", "method": {"name": "r²SCAN", "program": "dft", "known_error": "On alloys and other crystals with few anions or none in our tests, it missed measured formation enthalpies by 0.05 eV per atom and volumes by 1.5% on average. Its competing phases and elements may have used any of our builds. Put on one zero, their energies agreed within 0.13 meV per atom in nine of ten, but about one magnetic run in fifty ended in another state."}, "notes": ["A learned potential took the relaxation's first steps, and DFT finished it. No distortion of lower symmetry was looked for, except any that an order of spins or orbitals brings, so the crystal may be unstable against one.", "The hull is built from a list of measured and predicted phases of these elements, in the same method. Most of those were relaxed by a learned potential and then loosely by DFT, which in a few left the potential's cell as it was.", "In our tests the cohesive energies of 22 transition metals missed by 0.4 eV per atom on average, and a compound carries its elements' errors in proportion.", "The states at the Fermi level are averaged over about 0.1 eV.", "A label such as Y1 counts that element's sites, in the structure's order.", "The formation energy is relative to hcp Y (ferromagnetic in r²SCAN, unlike the real metal; the moments lower that metal by about 40 meV per Y atom), hcp Ru and diamond Ge.", "Our list of phases has no other structure of this formula, so none was compared."], "values": {"formation_energy_eV_per_atom": -0.823, "energy_above_hull_meV_per_atom": 3, "cohesive_energy_eV_per_atom": 5.32, "band_gap_eV": 0.0, "states_at_fermi_level_per_eV_per_atom": 0.46, "unenhanced_sommerfeld_coefficient_mJ_per_K2_per_mol_of_atoms": 1.08, "density_g_per_cm3": 7.09, "volume_Å3_per_atom": 19.76, "magnetic_order": "none", "dimensions_of_bonding": 3, "is_polar": false, "nearest_neighbours_Å": {"Ru–Ge": 2.42, "Y–Ge": 2.94}, "neighbours": {"Y1": "8 Ge (4 at 3.06, 2 at 3.11 and 2 at 3.34 Å)", "Y2": "8 Ge at 2.94 to 3.39 Å, 4 Ru (1 at 3.02, 1 at 3.14 and 2 at 3.15 Å) and 1 Y at 3.40 Å", "Ru": "4 Ge (3 at 2.42 and 1 at 2.51 Å), 4 Y (1 at 3.02, 1 at 3.14 and 2 at 3.15 Å) and 2 Ru at 3.12 Å", "Ge1": "3 Ru (2 at 2.42 and 1 at 2.51 Å), 1 Ge at 2.97 Å and 6 Y at 3.09 to 3.39 Å", "Ge2": "1 Ru at 2.42 Å, 2 Ge at 2.75 Å and 6 Y at 2.94 to 3.34 Å"}, "lowest_mixture_of_other_formulas": [{"formula": "YRu2Ge2", "space_group": "I4/mmm", "share_of_atoms": 0.556, "formation_energy_eV_per_atom": -0.705, "structure_is_from": "the Materials Project"}, {"formula": "YGe", "space_group": "Cmcm", "share_of_atoms": 0.444, "formation_energy_eV_per_atom": -0.977, "structure_is_from": "the Materials Project"}], "energy_above_that_mixture_meV_per_atom": 3}, "structure": {"cell": {"a": 10.734, "b": 4.311, "c": 8.148, "beta": 109.37}, "sites": [["Y", "2a", 0, 0, 0], ["Y", "4i", 0.3781, 0, 0.3034], ["Ru", "4i", 0.3177, 0, 0.6399], ["Ge", "4i", 0.096, 0, 0.4043], ["Ge", "4i", 0.2863, 0, 0.9211]], "relaxed_in": "r²SCAN", "before_relaxation": {"source": "a calculated one from the Alexandria database", "space_group": "C2/m", "cell": {"a": 10.743, "b": 4.353, "c": 8.191, "beta": 109.53}, "sites": [["Y", "2a", 0, 0, 0], ["Y", "4i", 0.3773, 0, 0.3031], ["Ru", "4i", 0.3187, 0, 0.6401], ["Ge", "4i", 0.0943, 0, 0.4039], ["Ge", "4i", 0.2863, 0, 0.9216]]}}, "notes_on_the_results": {"notes": ["The relaxed crystal is itself among the listed phases, one built by analogy.", "No lower state came from starting with parallel or opposed spins."]}, "run_times": {"relaxation_and_ground_state": ["The learned potential PET-MAD, first guess at the structure, which DFT may not use (9 atoms): 17 s on 4 vCPUs (AMD EPYC).", "r²SCAN single point, 3 runs (9 atoms): from 13 s (60 k-points, spin-polarised) to 14 s (240 k-points, light settings) on 4 vCPUs (AMD EPYC), summing to 40 s.", "r²SCAN single point, 9 runs: from 7 s (9 atoms, 192 k-points, spin-polarised, light settings) to 26 s (18 atoms, 96 k-points, spin-polarised, light settings) on 16 vCPUs (AMD EPYC), summing to 1.9 min.", "r²SCAN relaxation (9 atoms, 240 k-points, 6 steps): 19 s on 16 vCPUs (AMD EPYC).", "r²SCAN single point with band energies (9 atoms, 288 k-points, bands at 369 k-points): 13 s on 16 vCPUs (AMD EPYC).", "Together these used 43 vCPU-minutes."]}}